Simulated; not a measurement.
{"formula": "FePd3Cu2", "space_group": "P4/mmm", "property": "relaxed structure and formation energy", "method": {"name": "r²SCAN", "program": "dft", "known_error": "On magnetic metals in our tests, it missed measured formation enthalpies by 0.08 eV per atom and volumes by 2% on average. Its competing phases and elements may have used any of our builds. Put on one zero, their energies agreed within 0.13 meV per atom in nine of ten, but about one magnetic run in fifty ended in another state."}, "notes": ["A learned potential took the relaxation's first steps, and DFT finished it. No distortion of lower symmetry was looked for, except any that an order of spins or orbitals brings, so the crystal may be unstable against one.", "The hull is built from a list of measured and predicted phases of these elements, in the same method. Most of those were relaxed by a learned potential and then loosely by DFT, which in a few left the potential's cell as it was.", "In our tests the cohesive energies of 22 transition metals missed by 0.4 eV per atom on average, and a compound carries its elements' errors in proportion.", "The states at the Fermi level are averaged over about 0.1 eV.", "A label such as Pd1 counts that element's sites, in the structure's order.", "The formation energy is relative to ferromagnetic bcc Fe, fcc Pd (ferromagnetic in r²SCAN, unlike the real metal; the moments lower that metal by about 10 meV per Pd atom) and fcc Cu.", "r²SCAN puts the magnetic metals Cr, Fe and Co too low in energy beside many of their compounds, so one that has been made can seem unstable, most of all where that element is among its competing phases. In our tests, the formation energies of CoSb, Co₂P, Zr₂Co, HfCo₂, FeGe, FeSi and Cr₃Si lay about 0.1 to 0.2 eV per atom above measured ones, but those of Pt's alloys with Cr or Fe (CrPt₃, FePt, FePt₃ and Fe₃Pt) lay about as far below.", "r²SCAN can give a metal moments that are too large, or that the real one lacks, and can choose the wrong order."], "caution": "Some of these results are doubtful; see the notes after them.", "structure": {"cell": {"a": 3.042, "c": 8.718}, "sites": [["Fe", "1a", 0, 0, 0], ["Pd", "1d", 0.5, 0.5, 0.5], ["Pd", "2h", 0.5, 0.5, 0.1666], ["Cu", "2g", 0, 0, 0.3362]], "relaxed_in": "r²SCAN", "before_relaxation": {"source": "a calculated one from the Alexandria database", "space_group": "P4/mmm", "cell": {"a": 2.839, "c": 10.325}, "sites": [["Fe", "1a", 0, 0, 0], ["Pd", "1d", 0.5, 0.5, 0.5], ["Pd", "2h", 0.5, 0.5, 0.1671], ["Cu", "2g", 0, 0, 0.3361]]}}, "values": {"formation_energy_eV_per_atom": -0.154, "energy_above_hull_meV_per_atom": 9, "cohesive_energy_eV_per_atom": 4.28, "band_gap_eV": 0.0, "states_at_fermi_level_per_eV_per_atom": 0.41, "unenhanced_sommerfeld_coefficient_mJ_per_K2_per_mol_of_atoms": 0.97, "density_g_per_cm3": 10.34, "volume_Å3_per_atom": 13.45, "magnetic_order": "ferromagnetic", "kind_of_order_is_decided_in_this_method": true, "net_moment_μB_per_formula_unit": 3.95, "dimensions_of_bonding": 3, "is_polar": false, "nearest_neighbours_Å": {"Pd–Cu": 2.58, "Fe–Pd": 2.6}, "neighbours": {"Fe": "8 Pd at 2.60 Å, 2 Cu at 2.93 Å and 4 Fe at 3.04 Å", "Pd1": "8 Cu at 2.58 Å and 6 Pd (2 at 2.91 and 4 at 3.04 Å)", "Pd2": "4 Fe at 2.60 Å, 4 Cu at 2.61 Å and 6 Pd (1 at 2.90, 1 at 2.91 and 4 at 3.04 Å)", "Cu": "8 Pd (4 at 2.58 and 4 at 2.61 Å), 5 Cu (1 at 2.86 and 4 at 3.04 Å) and 1 Fe at 2.93 Å"}, "lowest_mixture_of_other_formulas": [{"formula": "FePd4Cu3", "space_group": "P4/mmm", "share_of_atoms": 0.667, "formation_energy_eV_per_atom": -0.161, "structure_is_from": "Alexandria"}, {"formula": "FePd2Cu", "space_group": "I4/mmm", "share_of_atoms": 0.333, "formation_energy_eV_per_atom": -0.166, "structure_is_by_analogy": true}], "energy_above_that_mixture_meV_per_atom": 9}, "notes_on_the_results": {"notes": ["The crystal's relaxation moved far from the starting structure.", "Another structure of this formula, one built by analogy with a form of Pd₃Cu₂Zn, in space group Cmmm, lies 2 meV per atom below the crystal, which counts as a tie, and has nearly the same volume."]}, "run_times": {"relaxation_and_ground_state": ["The learned potential PET-OMat, first guess at the structure, which DFT may not use (6 atoms): 11 s on 4 vCPUs (AMD EPYC).", "r²SCAN single point, 21 runs: from 9 s (6 atoms, 128 k-points, spin-polarised) to 44 s (12 atoms, 256 k-points, spin-polarised, light settings) on 4 vCPUs (AMD EPYC), summing to 8.0 min.", "r²SCAN single point, 10 runs (spin-polarised): from 11 s (12 atoms, 300 k-points, light settings) to 39 s (24 atoms, 144 k-points, light settings) on 16 vCPUs (AMD EPYC), summing to 3.9 min.", "r²SCAN relaxation, 6 runs (spin-polarised): from 10 s (12 atoms, 243 k-points, 2 steps) to 79 s (12 atoms, 648 k-points, 12 steps) on 16 vCPUs (AMD EPYC), summing to 2.7 min.", "r²SCAN single point with band energies (6 atoms, 1,024 k-points, bands at 247 k-points, spin-polarised): 13 s on 16 vCPUs (AMD EPYC).", "Together these used 2.4 vCPU-hours."]}}